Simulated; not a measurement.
{"conductor": "Zr3Al (L12)", "grain_boundary": "asymmetric 43.2° boundary (5 -8 4)/(-10 -2 1) (Σ35)", "series": ["Asymmetric high-angle grain boundaries in Zr3Al (L12)", "The asymmetric 43.2° boundary (5 -8 4)/(-10 -2 1) (Σ35) in cubic conductors"], "method_of_the_energies": "Plane-wave PAW DFT in our DFT code, at 0 K, without vibrations or spin–orbit coupling. The periodic cell has 300 atoms, and two boundaries about 16 Å apart, which an inversion makes alike. r²SCAN relaxed its atoms (to 0.015 eV/Å, on a coarser mesh, and without the program's test for saddles) and its third vector. The energies are single points on a mesh of 12 k-points in the whole zone, in a single layer along the normal, with a Gaussian smearing of 0.15 eV extrapolated to none, and with the search for lower electronic states on. Those in PBEsol and RPBE are on r²SCAN's structures, scaled evenly to each method's own bulk volume. The plane waves fade out smoothly around 450 eV in r²SCAN, 450 eV in PBEsol and 450 eV in RPBE. The boundary's energy is the excess over the perfect crystal, on the same k-points in the plane, so that much of their error cancels.", "method_of_the_resistance": "Landauer transmission at zero bias between two semi-infinite perfect crystals, from plane-wave PAW DFT in our DFT code, in r²SCAN, PBEsol and LAK (the meta-GGA of Lebeda, Aschebrock and Kümmel), all on one structure. The junction's potential comes from a slab of 432 atoms, with about 15 Å or more of each crystal, k-points that span 38 Å or more, a Gaussian smearing of 0.1 eV and no search for lower electronic states. Each crystal's potential comes from a bulk run of its own. The plane waves fade out smoothly around 300 eV in r²SCAN, 300 eV in PBEsol and 570 eV in LAK. The conductance per area, G, is averaged over the electrons' energies at 300 K, with the atoms at rest, and is summed over 32 inequivalent k-points in r²SCAN, on a fixed mesh of 10×6. With G₁ and G₂ the perfect crystals' ballistic conductances, the specific resistance is 1/G − (1/G₁ + 1/G₂)/2, a formula that takes the arriving electrons' directions to be randomised. 1 fΩ m² is 10⁻¹⁵ Ω m². The junction is one boundary of the periodic cell, cut midway to the next on each side, and not relaxed again. The program's second, refined self-consistent run was left out.", "structure_found_by": "Learned potentials only proposed the structures. 4 independent searches, and one more from their best, made 13,367 trials on the learned NEP89 and PET-MAD-XS, many with annealing, that varied the grains' slide and the boundary's number of atoms, and exchanged unlike atoms, at the crystal's own composition. The learned PET-MAD ranked the best, and another learned potential annealed the lowest again. r²SCAN relaxed 13 candidates, and this is the lowest that ended soundly, as the relaxation's mesh ranked them. No larger repeat was tried, and the search kept the boundary to a layer about 10 Å thick.", "tests": "These tests began from our usual meshes, which have a single layer of k-points along the normal. We tested one randomly drawn high-angle boundary in each of nine conductors, in r²SCAN. Grains about 1.7 times as thick changed the energy by at most 3%. Outside MoSi2, they changed the resistance by 4% in Cu and by under 2% in the rest. In six, 18 Å of each crystal in place of 11, and a finer sum over k-points, each changed the resistance by under 1%. MoSi2's changed by 7% with a longer slab and by 2% with a finer sum. Searches twice as long, from other seeds, changed the energy by at most 1.9% for eight boundaries in elemental metals and eight in compounds, but two of their resistances by 5 and 9%. For one boundary each in CoAl, RhAl, IrAl, NiSi and NiSi2, 22 Å of each crystal in place of 15 changed the resistance by at most 0.4%, though a crystal's potential had strayed by up to 0.5 eV. On 15 ordered grain boundaries in 11 conductors, 25 Å of each crystal in the slab changed the resistance by at most 0.5%. As a second code, SIESTA with TBtrans repeated 21 of our smaller general boundaries and faults in PBEsol, on the same structures and by the same formula. Of those, 9 had guests, and all were drawn at random. Our DFT code's whole resistance differed from SIESTA's by a median 0.9%, and by at most 19%.", "lab_check": "We found no usable measurement of the resistance of a boundary or fault in such a compound. On elemental metals' clean boundaries this method missed its lab check, as in earlier studies, since real polycrystals resisted up to several times as much. These energies haven't been compared with measurements.", "geometry": {"chosen": "At random, from the boundaries with unlike planes on the two sides that fit a small periodic cell, are turned by over 15° and lie over 10° from a symmetric one, leaving out those near Σ3 to Σ11. It stands for a general boundary, but isn't a draw from a real film's.", "lower grain": {"plane": "(5 -8 4)", "along_x": "[0 -1 -2]"}, "upper grain": {"plane": "(-10 -2 1)", "along_x": "[0 -1 -2]"}, "disorientation_deg": 43.2, "that_smallest_equivalent_rotation's_axis_from_the_boundary's_normal_deg": 38, "sigma": 35, "largest_strain_of_either_grain_in_the_plane_percent": 0.0, "r²SCAN_lattice_constants_A": [4.377, 4.377, 4.377]}, "energy_J_m2": {"r²SCAN": 1.01, "PBEsol": 1.06, "RPBE": 0.94}, "resistance": {"r²SCAN": {"specific_resistance_fOhm_m2": 3.0, "conductance_per_fOhm_m2": 0.2017, "perfect_crystal's_ballistic_conductance_per_fOhm_m2": {"lower grain": 0.504, "upper grain": 0.517}, "percent_of_channels_reflected": {"lower grain": 60.0, "upper grain": 61.0}, "percent_that_must_reflect_for_want_of_a_channel_at_the_same_wavevector_of_this_cell": {"lower grain": 6.0, "upper grain": 8.0}, "change_in_the_resistance_on_every_other_k_point_percent": 1.8}, "PBEsol": {"specific_resistance_fOhm_m2": 2.95, "conductance_per_fOhm_m2": 0.2032, "perfect_crystal's_ballistic_conductance_per_fOhm_m2": {"lower grain": 0.503, "upper grain": 0.512}, "percent_of_channels_reflected": {"lower grain": 59.6, "upper grain": 60.3}, "percent_that_must_reflect_for_want_of_a_channel_at_the_same_wavevector_of_this_cell": {"lower grain": 6.0, "upper grain": 7.0}, "change_in_the_resistance_on_every_other_k_point_percent": 0.4}, "LAK": {"specific_resistance_fOhm_m2": 3.03, "conductance_per_fOhm_m2": 0.2021, "perfect_crystal's_ballistic_conductance_per_fOhm_m2": {"lower grain": 0.514, "upper grain": 0.527}, "percent_of_channels_reflected": {"lower grain": 60.7, "upper grain": 61.7}, "percent_that_must_reflect_for_want_of_a_channel_at_the_same_wavevector_of_this_cell": {"lower grain": 7.0, "upper grain": 9.0}, "change_in_the_resistance_on_every_other_k_point_percent": 1.2}}, "its_range_across_methods_as_percent_of_their_mean": 2.6, "resistivity_that_one_such_boundary_across_a_line_every_10_nm_would_add_uOhm_cm": {"r²SCAN": 30.0, "PBEsol": 29.5, "LAK": 30.3}, "resistance_over_that_of_a_wall_that_scatters_every_electron_at_random": {"r²SCAN": 1.5, "PBEsol": 1.5, "LAK": 1.6}, "copper_by_the_same_methods": {"of": "the same boundary", "specific_resistance_fOhm_m2": {"r²SCAN": 0.178, "PBEsol": 0.177, "LAK": 0.183}, "this_one's_over_that": {"r²SCAN": 17, "PBEsol": 17, "LAK": 17}}, "another_form_of_this_boundary": {"about": "In r²SCAN, the highest form on which one of the searches ended, as the relaxation's mesh ranked them.", "energy_J_m2": 1.01, "specific_resistance_fOhm_m2": 2.9}, "the_boundary": {"about": "In r²SCAN, against the perfect crystal with as many atoms. An atom is disturbed if its dozen or so nearest neighbours lie, as a root mean square, over 0.31 Å from their places on either side, where one of the wrong element counts as missing.", "repeat's_area_A2": 196.3, "excess_volume_A3_per_A2": 0.23, "disturbed_atoms_per_nm2": 31.6, "thickness_of_their_layer_A": 8.3, "change_in_pairs_within_3.74_A_per_nm2": {"Al–Al": 3.1, "Al–Zr": -12.7, "Zr–Zr": 1.5}, "shortest_distances_A": {"Al–Al": {"here": 2.75, "in_the_bulk": 4.38}, "Al–Zr": {"here": 2.76, "in_the_bulk": 3.1}, "Zr–Zr": {"here": 2.72, "in_the_bulk": 3.1}}, "roomiest_hole's_distance_to_its_atoms_A": {"here": 2.41, "in_the_bulk": 2.19}}, "structure": {"repeat_in_the_plane_A": [[9.7883, 0.0, 0.0], [0.0, 20.06, 0.0]], "lower_crystal": {"fills_the_heights_below_A": -0.107, "vectors_A": [[-9.7883, 0.0, 0.0], [0.0, -20.06, 0.0], [3.9153, 4.7762, 0.4272]], "atoms_A": [["Zr", -2.936, 10.508, -0.854], ["Zr", -0.979, 12.896, -0.641], ["Zr", -1.958, 11.463, 1.922], ["Al", 0.0, 10.03, 0.0]]}, "atoms_between_A": [["Al", 0.0, 10.03, 0.0], ["Zr", 4.894, 0.0, 0.0], ["Zr", 6.846, 2.398, 0.169], ["Zr", 1.922, 12.405, 0.209], ["Zr", 8.831, 4.762, 0.393], ["Al", 3.895, 14.797, 0.444], ["Zr", 0.998, 7.182, 0.682], ["Zr", 5.855, 17.203, 0.704], ["Al", 7.822, 19.586, 0.89], ["Zr", 2.936, 9.568, 0.91], ["Zr", 0.01, 1.896, 1.031], ["Zr", 4.879, 11.933, 1.064], ["Al", 1.98, 4.306, 1.247], ["Zr", 6.846, 14.333, 1.266], ["Zr", 3.939, 6.712, 1.497], ["Zr", 8.792, 16.742, 1.517], ["Al", 5.9, 9.093, 1.707], ["Zr", 0.979, 19.102, 1.72], ["Zr", 7.823, 11.478, 1.857], ["Zr", 2.93, 1.442, 1.858], ["Zr", 4.916, 3.843, 2.099], ["Al", -0.001, 13.848, 2.121], ["Zr", 6.898, 6.23, 2.314], ["Zr", 1.963, 16.227, 2.391], ["Zr", 8.85, 8.664, 2.602], ["Al", 3.911, 18.608, 2.636], ["Zr", 5.824, 0.916, 2.741], ["Zr", 0.974, 10.929, 2.835], ["Al", 7.824, 3.35, 2.932], ["Zr", 2.898, 13.348, 2.97], ["Zr", 0.035, 5.739, 3.167], ["Zr", 4.885, 15.734, 3.213], ["Zr", 6.83, 18.199, 3.534], ["Al", 1.969, 8.128, 3.558], ["Zr", 8.788, 0.471, 3.655], ["Zr", 0.936, 2.887, 3.687], ["Zr", 3.918, 10.516, 3.722], ["Al", 5.85, 12.858, 3.823], ["Zr", 7.83, 15.266, 4.008], ["Zr", 2.98, 5.261, 4.012], ["Zr", 4.954, 7.682, 4.21], ["Al", 0.002, 17.719, 4.275], ["Zr", 1.94, -0.005, 4.404], ["Zr", 6.862, 10.033, 4.469], ["Zr", 8.838, 12.356, 4.552], ["Al", 3.84, 2.35, 4.569], ["Zr", 6.008, 4.852, 4.899], ["Zr", 0.914, 14.784, 4.978], ["Al", 8.025, 7.121, 5.073], ["Zr", 2.903, 17.17, 5.2], ["Zr", 6.79, 1.869, 5.321], ["Zr", 4.749, 19.587, 5.535], ["Al", 1.949, 11.824, 5.611], ["Zr", 3.895, 14.291, 5.699], ["Zr", 8.744, 4.286, 5.704], ["Zr", 0.039, 9.418, 5.791], ["Zr", 1.113, 6.511, 6.03], ["Al", 5.874, 16.696, 6.033], ["Al", 1.878, 3.705, 6.167], ["Zr", 3.07, 9.107, 6.338], ["Al", 9.72, 1.53, 6.387], ["Zr", 6.878, 13.797, 6.426], ["Zr", 7.751, 19.263, 6.524], ["Zr", 4.887, 11.495, 6.674], ["Zr", 8.817, 16.429, 6.684], ["Al", 4.068, 6.431, 6.691], ["Zr", 1.079, 18.833, 6.921], ["Zr", 6.408, 8.434, 6.939], ["Zr", 4.707, 3.455, 7.048], ["Al", 7.791, 11.038, 7.077], ["Zr", 9.692, 13.104, 7.323], ["Zr", 2.772, 1.303, 7.399], ["Al", 2.613, 13.019, 8.0], ["Zr", 4.02, 17.764, 8.058], ["Zr", 7.331, 2.775, 8.07], ["Zr", 1.48, 15.76, 8.254], ["Zr", 4.985, 14.742, 8.303], ["Zr", 8.86, 6.65, 8.436], ["Zr", 0.182, 3.716, 8.461], ["Zr", 6.084, 5.584, 8.581], ["Zr", 2.893, 4.732, 8.627], ["Zr", 1.262, 10.461, 8.73], ["Al", 8.016, 14.779, 8.847], ["Zr", 6.965, 17.537, 8.87], ["Zr", 5.619, 0.315, 8.959], ["Zr", 1.919, 7.529, 8.964], ["Zr", 4.796, 8.498, 9.179], ["Zr", 9.191, 0.828, 9.288], ["Al", 0.016, 18.111, 9.368], ["Zr", 8.037, 9.46, 9.41], ["Al", 2.469, 19.575, 9.577], ["Zr", 6.992, 12.316, 9.81], ["Zr", 4.01, 11.382, 9.901], ["Al", 2.037, 2.22, 10.144], ["Zr", 4.996, 3.227, 10.217], ["Zr", 0.319, 13.098, 10.26], ["Al", 7.936, 4.259, 10.528], ["Zr", 3.062, 14.277, 10.635], ["Zr", 1.034, 5.248, 10.838], ["Al", 4.027, 6.146, 10.923], ["Zr", 6.051, 15.237, 10.957], ["Zr", 6.966, 7.115, 11.049], ["Zr", 9.113, 16.016, 11.116], ["Zr", 4.959, 18.089, 11.173], ["Zr", 2.108, 17.086, 11.243], ["Al", 0.081, 8.039, 11.273], ["Zr", 2.964, 9.007, 11.489], ["Zr", 7.938, 18.851, 11.574], ["Al", 5.995, 9.947, 11.666], ["Zr", 8.971, 10.834, 11.885], ["Zr", 3.921, 0.743, 11.947], ["Zr", 0.958, 19.857, 11.947], ["Zr", 6.955, 1.64, 11.971], ["Al", 2.121, 11.804, 12.22], ["Zr", 0.041, 2.658, 12.32], ["Zr", 5.024, 12.766, 12.404], ["Al", 7.992, 13.643, 12.588], ["Zr", 3.024, 3.689, 12.589], ["Zr", 5.993, 4.634, 12.781], ["Zr", 1.144, 14.584, 12.922], ["Zr", 8.872, 5.612, 13.082], ["Al", 4.036, 15.651, 13.132], ["Zr", 2.05, 6.629, 13.264], ["Zr", 6.981, 16.57, 13.311], ["Zr", 5.007, 7.523, 13.441], ["Al", 0.127, 17.492, 13.556], ["Zr", 7.939, 8.485, 13.63], ["Zr", 3.035, 18.497, 13.747], ["Al", 5.957, 19.424, 13.843], ["Zr", 1.075, 9.432, 13.961], ["Zr", 4.034, 10.36, 14.09], ["Zr", 8.864, 0.321, 14.146], ["Al", 2.042, 1.3, 14.297], ["Zr", 6.987, 11.305, 14.336], ["Zr", 5.008, 2.216, 14.438], ["Zr", 0.122, 12.259, 14.543], ["Al", 7.913, 3.17, 14.677], ["Zr", 3.095, 13.227, 14.823], ["Zr", 1.047, 4.174, 14.89], ["Zr", 6.008, 14.178, 14.998], ["Al", 4.001, 5.116, 15.116], ["Zr", 8.92, 15.134, 15.228], ["Zr", 6.943, 6.058, 15.373], ["Zr", 2.098, 16.082, 15.5], ["Al", 0.088, 7.033, 15.607], ["Zr", 5.009, 17.026, 15.709], ["Zr", 3.029, 7.997, 15.823], ["Zr", 7.94, 17.989, 15.864], ["Al", 5.976, 8.922, 16.014], ["Zr", 1.11, 18.959, 16.057], ["Zr", 4.022, 19.913, 16.253], ["Zr", 8.916, 9.883, 16.253]], "upper_crystal": {"fills_the_heights_above_A": 16.359, "vectors_A": [[-9.7883, 0.0, 0.0], [0.0, -20.06, 0.0], [-3.9153, 1.9105, 0.4272]], "atoms_A": [["Zr", 3.043, -2.535, 17.961], ["Zr", 5.001, -3.013, 15.612], ["Zr", 4.022, -0.147, 16.253], ["Al", 5.98, -1.58, 18.175]]}}, "run_times": ["r²SCAN relaxation of the bulk, in our DFT code (4 atoms): 8 s on one H100.", "search for the boundary's low forms, on the learned potentials NEP89, PET-MAD-XS and PET-MAD, 5 runs: 6,982 to 7,057 s each on 32 vCPUs (AMD EPYC, Intel Xeon).", "anneals by molecular dynamics, and relaxations with a learned potential, and not DFT, 2 runs (292 to 300 atoms): 560 to 618 s each on one shared H100.", "r²SCAN relaxation of a form of the boundary, in our DFT code, 13 runs (292 to 300 atoms): 21 to 33 s each on one H100.", "r²SCAN single points of the grains' perfect crystals, in our DFT code, 2 runs (4 atoms): 7 to 23 s each on one H100.", "r²SCAN single point of the bicrystal, in our DFT code, 2 runs (292 to 300 atoms): 164 to 299 s each on one H100.", "PBEsol relaxation of the bulk, in our DFT code (4 atoms): 8 s on one H100.", "PBEsol single point of the bicrystal, in our DFT code (300 atoms): 73 s on one H100.", "PBEsol single points of the grains' perfect crystals, in our DFT code (4 atoms): 134 s on 16 vCPUs (Intel Xeon).", "RPBE relaxation of the bulk, in our DFT code (4 atoms): 7 s on one H100.", "RPBE single point of the bicrystal, in our DFT code (300 atoms): 80 s on one H100.", "RPBE single points of the grains' perfect crystals, in our DFT code (4 atoms): 149 s on 16 vCPUs (Intel Xeon).", "r²SCAN transmission in our DFT code, 2 runs (428 to 432 atoms): 315 to 359 s each on one H100.", "PBEsol transmission in our DFT code (432 atoms): 314 s on one H100.", "LAK transmission in our DFT code (432 atoms): 1,195 s on one H100."]}